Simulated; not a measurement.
{"formula": "InAl2N3", "space_group": "Cmc2_1", "property": "phonon spectrum", "method": {"name": "harmonic phonons by finite displacements in r²SCAN", "program": "The DFT code for the forces and phonopy 4.13 for the interpolation, with our own scripts for the force constants and sums", "known_error": "In our tests of r²SCAN on insulators without moments, the highest optical frequency at Γ, without any longitudinal shift, was typically 1.3% from the measured one (91 crystals) and the entropy at 298 K 1.2% (62), with nine in ten within about 6 and 4%, but one soft polar mode was 30% too low."}, "notes": ["The force constants are from frozen waves at 6 distinct wavevectors, on a superlattice that is at least 10 Å across.", "The LO–TO splitting is from Born charges and ε∞ found by perturbation theory with r²SCAN.", "The optical frequencies at Γ are without the shift of the longitudinal modes.", "The sums over the modes are given whether or not the crystal survives to each temperature, and leave out anharmonicity and thermal expansion.", "An instability between the calculated wavevectors could be missed, as could a weak one to a uniform strain.", "The Debye temperature is that of a Debye spectrum with the same mean frequency, and can lie far from the usual one, which rests on the sound waves.", "The dispersion's lines are in the reciprocal axes of the conventional cell, and run from Γ up to the wave that doubles the primitive cell. A point with * is interpolated, which is least sure for the lowest branches, and can make a real mode imaginary. At ζ = 0 the longitudinal modes have their shift for that direction.", "Wavevectors q are in the reciprocal axes of the conventional cell.", "The remaining notes are on the crystal's structure and ground state.", "The gap in r²SCAN is typically 20 to 30% too narrow, by our tests."], "values": {"has_imaginary_modes": false, "highest_frequency_cm-1": 845, "optical_frequencies_at_gamma_cm-1": [132, 140, 163, 200, 230, 268, 304, 315, 361, 364, 403, 433, 440, 466, 483, 495, 527, 556, 558, 580, 582, 600, 602, 659, 669, 673, 693, 702, 706, 714, 723, 723, 724], "highest_longitudinal_frequency_at_gamma_cm-1": 845, "frequencies_at_zone_boundary_cm-1": {"q = (0, 0, 1/2)": [100, 100, 108, 108, 133, 133, 251, 251, 275, 275, 320, 320, 325, 325, 456, 456, 495, 495, 502, 502, 578, 578, 586, 586, 611, 611, 660, 660, 699, 699, 708, 708, 722, 722, 779, 779], "q = (1, 0, 0)": [104, 115, 118, 151, 157, 161, 203, 216, 310, 320, 322, 342, 348, 354, 396, 438, 461, 489, 491, 520, 551, 558, 573, 586, 602, 641, 655, 685, 687, 689, 705, 709, 718, 723, 791, 794], "q = (1/2, 1/2, 0)": [110, 113, 133, 135, 142, 160, 242, 256, 264, 292, 296, 328, 374, 376, 428, 431, 457, 463, 504, 524, 541, 551, 570, 590, 612, 648, 660, 671, 691, 695, 701, 711, 717, 724, 788, 790], "q = (1/2, 1/2, 1/2)": [112, 112, 140, 140, 154, 154, 270, 270, 281, 281, 294, 294, 365, 365, 415, 415, 462, 462, 514, 514, 555, 555, 587, 587, 654, 654, 675, 675, 681, 681, 698, 698, 755, 755, 765, 765], "q = (1, 0, 1/2)": [113, 113, 142, 142, 155, 155, 267, 267, 271, 271, 302, 302, 382, 382, 392, 392, 469, 469, 515, 515, 551, 551, 593, 593, 650, 650, 681, 681, 684, 684, 690, 690, 745, 745, 775, 775]}, "dispersion_cm-1": {"(ζ, 0, 0)": {"ζ = 0": [0, 0, 0, 132, 140, 163, 200, 230, 276, 304, 315, 361, 365, 403, 433, 440, 466, 483, 495, 527, 556, 558, 582, 600, 602, 620, 659, 673, 693, 699, 702, 706, 714, 723, 724, 845], "ζ = 1/2*": [70, 76, 126, 141, 149, 162, 201, 223, 266, 292, 318, 354, 357, 403, 414, 438, 464, 487, 492, 523, 555, 560, 587, 591, 592, 633, 657, 679, 689, 695, 706, 708, 711, 725, 747, 830], "ζ = 1": [104, 115, 118, 151, 157, 161, 203, 216, 310, 320, 322, 342, 348, 354, 396, 438, 461, 489, 491, 520, 551, 558, 573, 586, 602, 641, 655, 685, 687, 689, 705, 709, 718, 723, 791, 794]}, "(0, ζ, 0)": {"ζ = 0": [0, 0, 0, 132, 140, 163, 200, 237, 268, 304, 315, 361, 364, 404, 433, 440, 466, 485, 495, 532, 556, 558, 580, 587, 602, 639, 659, 669, 673, 702, 706, 713, 723, 723, 724, 833], "ζ = 1/2*": [106, 107, 116, 138, 144, 160, 246, 255, 266, 280, 301, 354, 371, 387, 400, 442, 450, 464, 504, 525, 543, 548, 575, 582, 612, 648, 657, 674, 683, 692, 705, 712, 722, 733, 774, 797], "ζ = 1": [104, 115, 118, 151, 157, 161, 203, 216, 310, 320, 322, 342, 348, 354, 396, 438, 461, 489, 491, 520, 551, 558, 573, 586, 602, 641, 655, 685, 687, 689, 705, 709, 718, 723, 791, 794]}, "(0, 0, ζ)": {"ζ = 0": [0, 0, 0, 132, 140, 163, 212, 230, 268, 304, 315, 361, 364, 403, 433, 440, 466, 483, 523, 527, 558, 578, 580, 582, 600, 610, 669, 673, 693, 702, 705, 714, 723, 723, 724, 816], "ζ = 1/4*": [66, 66, 107, 127, 136, 143, 221, 248, 255, 291, 310, 324, 340, 396, 448, 463, 468, 488, 512, 513, 570, 576, 579, 583, 609, 610, 664, 666, 695, 703, 703, 718, 723, 724, 738, 807], "ζ = 1/2": [100, 100, 108, 108, 133, 133, 251, 251, 275, 275, 320, 320, 325, 325, 456, 456, 495, 495, 502, 502, 578, 578, 586, 586, 611, 611, 660, 660, 699, 699, 708, 708, 722, 722, 779, 779]}}, "density_of_states": {"bin_width_cm-1": 50, "percent_of_modes": [0, 2, 11, 4, 3, 8, 6, 4, 5, 6, 6, 10, 4, 14, 10, 4, 1]}, "mean_frequency_cm-1": 463, "mean_frequency_by_element_cm-1": {"In": 164, "Al": 431, "N": 585}, "debye_temperature_of_the_mean_frequency_K": 889, "widest_gap_cm-1": 37, "branch_groups": [{"branches": 6, "range_cm-1": [0, 163], "kinetic_energy_percent": {"In": 85}}, {"branches": 14, "range_cm-1": [200, 532], "kinetic_energy_percent": {"Al": 60, "N": 34}}, {"branches": 16, "range_cm-1": [541, 845], "kinetic_energy_percent": {"N": 80, "Al": 20}}], "zero_point_energy_meV_per_atom": 86.2, "vibrational_free_energy_meV_per_atom": {"50 K": 86, "100 K": 85, "200 K": 80, "298 K": 68, "600 K": 2, "1000 K": -139}, "vibrational_entropy_J_per_K_mol_atoms": {"50 K": 0.6, "100 K": 2.8, "200 K": 8.3, "298 K": 13.9, "600 K": 27.7, "1000 K": 39.5}, "isochoric_heat_capacity_J_per_K_mol_atoms": {"50 K": 1.7, "100 K": 5.0, "200 K": 11.6, "298 K": 16.4, "600 K": 22.1, "1000 K": 23.9}, "isochoric_specific_heat_at_298_K_J_per_g_K": 0.468, "mean_on_site_force_constant_N_per_m": {"In": 249, "Al": 340, "N": 303}, "rms_displacement_along_one_axis_at_298_K_Å": {"In": 0.063, "Al": 0.058, "N": 0.063}, "rms_displacement_along_one_axis_at_0_K_Å": {"In": 0.033, "Al": 0.042, "N": 0.049}, "rms_displacement_by_axis_at_298_K_Å": {"In": {"a": 0.061, "b": 0.062, "c": 0.067}, "Al": {"a": 0.057, "b": 0.057, "c": 0.06}, "N": {"a": 0.063, "b": 0.063, "c": 0.065}}}, "structure": {"cell": {"a": 9.76, "b": 5.612, "c": 5.199}, "sites": [["In", "4a", 0, 0.178, 0], ["Al", "8b", 0.1717, 0.3368, 0.4945], ["N", "4a", 0, 0.2014, 0.5799], ["N", "8b", 0.185, 0.3514, 0.13]], "relaxed_in": "r²SCAN", "starting_structure": "a calculated one from the Materials Project"}, "ground_state": {"method": "r²SCAN", "program": "dft", "energy_above_hull_meV_per_atom": 8, "magnetic_order": "none"}, "notes_on_the_results": {"notes": ["The zone's boundary is listed only where a wave doubles the cell. The softest mode there has 84% of its kinetic energy on In. In moves furthest."]}, "run_times": {"this_property": ["r²SCAN single point, 34 runs: from 7 s (12 atoms, 128 k-points) to 87 s (24 atoms, 64 k-points) on 4 vCPUs, summing to 12 min.", "r²SCAN single point, 53 runs (24 atoms, 64 k-points): 6 to 24 s each on 16 vCPUs, summing to 12 min.", "r²SCAN DFPT permittivity and Born charges with their ground state (12 atoms, 120 k-points, further k-points of its own for the field's response): 8 s on 16 vCPUs (AMD EPYC).", "phonopy, phonon spectrum and thermal properties from given force constants (12 atoms): 4 s on 4 vCPUs (AMD EPYC).", "phonopy, phonon density of states from given force constants (12 atoms): 3 s on 4 vCPUs (AMD EPYC).", "phonopy, phonon dispersion from given force constants (12 atoms): 2 s on 4 vCPUs (AMD EPYC).", "Together these used 4.2 vCPU-hours."]}}